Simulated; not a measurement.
{"formula": "ErPtBi", "space_group": "F-43m", "property": "band gap", "method": {"name": "HSE06, without phonons or spin–orbit coupling", "program": "our DFT code", "known_error": "In our tests HSE06 closed several narrow gaps, of up to 0.3 eV, and an optical one of 0.75 eV. A zero can also be false where the real crystal has a lower symmetry."}, "notes": ["The remaining notes are on the crystal's structure and ground state.", "Er is calculated as trivalent, with its 4f electrons held in the core, so their moment and levels are left out. Its PAW file is pslibrary's, regenerated with an added f projector that was set by agreement with VASP.", "The ground state's values with spin–orbit coupling are our DFT code's without it, plus the changes that VASP finds in r²SCAN, since our DFT code can't add it with our PAW files that hold 4f electrons in the core."], "caution": "Some of these results are doubtful; see the notes after them.", "structure": {"cell": {"a": 6.652}, "sites": [["Er", "4a", 0, 0, 0], ["Pt", "4c", 0.25, 0.25, 0.25], ["Bi", "4b", 0.5, 0.5, 0.5]], "relaxed_in": "r²SCAN", "starting_structure": "a calculated one from the Materials Project"}, "values": {"band_gap_eV": 0.0}, "ground_state": {"method": "r²SCAN", "program": "our DFT code", "energy_above_hull_meV_per_atom": 0, "band_gap_eV": 0.0, "band_gap_with_spin_orbit_eV": 0.0, "magnetic_order_without_4f_moments": "none"}, "notes_on_the_results": {"notes": ["The bands touch, cross or nearly do, so any gap is under 0.05 eV.", "The band edges aren't followed once the gap has closed, so how far the bands overlap or have crossed is unknown.", "With spin–orbit coupling a gap may open where bands touch or cross.", "The remaining notes are on the crystal's structure and ground state.", "The ground state's bands, in r²SCAN, touch or overlap only slightly, and that functional can close a real gap."]}, "run_times": {"this_property": ["Our DFT code, HSE06 single point (3 atoms, 6×6×6 k-mesh): 7 s on 16 vCPUs (AMD EPYC)."]}}